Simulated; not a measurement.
{"formula": "C17H14ClNO5", "space_group": "P-1", "property": "spin–orbit splittings at the band edges", "method": {"name": "r²SCAN with spin–orbit coupling", "program": "dft", "known_error": "In our tests on 11 semiconductors with no atom heavier than tellurium, r²SCAN's split-off energies were typically 5% under the measured ones (in Carrier and Wei, arXiv:cond-mat/0403409), while its gaps are usually too narrow, and its spin splittings have had only one test against measurement (Sakano et al., arXiv:1205.3005)."}, "notes": ["The bands, and so the gap, were made self-consistent with spin–orbit coupling, with no atom moved.", "The crystal has an inversion, which with time reversal keeps every level twofold, so no band's spins are split.", "Coordinates of k are in the reciprocal axes of the conventional cell.", "The remaining notes are on the crystal's structure and ground state.", "In a crystal of molecules, the gap in r²SCAN+rVV10 was typically 35 to 45% narrower than by G₀W₀ in our tests."], "values": {"r²SCAN_gap_without_the_coupling_eV": 2.32, "r²SCAN_gap_with_the_coupling_eV": 2.32, "valence_top_at": "Γ", "conduction_bottom_at": "zone-boundary point k = (0.5, 0, 0)", "valence_spin_splitting_meV": 0, "valence_spin_splitting_coefficient_α_eV_Å": 0, "conduction_spin_splitting_meV": 0, "conduction_spin_splitting_coefficient_α_eV_Å": 0}, "structure": {"cell": {"a": 7.097, "b": 11.039, "c": 11.622, "alpha": 64.95, "beta": 88.33, "gamma": 70.48}, "sites": [["C", "2i", 0.0024, 0.2138, 0.0192], ["C", "2i", 0.094, 0.8379, 0.1492], ["C", "2i", 0.1081, 0.1091, 0.8363], ["C", "2i", 0.1429, 0.7854, 0.0587], ["C", "2i", 0.164, 0.053, 0.7386], ["C", "2i", 0.191, 0.5046, 0.726], ["C", "2i", 0.2036, 0.1614, 0.0027], ["C", "2i", 0.204, 0.6504, 0.669], ["C", "2i", 0.2254, 0.454, 0.6387], ["C", "2i", 0.2366, 0.148, 0.5225], ["C", "2i", 0.2413, 0.0302, 0.5073], ["C", "2i", 0.2563, 0.111, 0.9109], ["C", "2i", 0.2599, 0.5654, 0.5194], ["C", "2i", 0.2681, 0.2653, 0.42], ["C", "2i", 0.2796, 0.0259, 0.3887], ["C", "2i", 0.2987, 0.2602, 0.3069], ["C", "2i", 0.3242, 0.3762, 0.19], ["H", "2i", 0.0408, 0.7494, 0.9076], ["H", "2i", 0.0415, 0.0285, 0.7098], ["H", "2i", 0.159, 0.4541, 0.8229], ["H", "2i", 0.2105, 0.8381, 0.2071], ["H", "2i", 0.2129, 0.4068, 0.1101], ["H", "2i", 0.2179, 0.9383, 0.5823], ["H", "2i", 0.2283, 0.3524, 0.6464], ["H", "2i", 0.2645, 0.359, 0.4305], ["H", "2i", 0.2662, 0.7716, 0.4808], ["H", "2i", 0.3188, 0.1582, 0.0641], ["H", "2i", 0.3021, 0.9583, 0.7729], ["H", "2i", 0.3053, 0.469, 0.2071], ["H", "2i", 0.4131, 0.0722, 0.897], ["H", "2i", 0.4737, 0.3414, 0.162], ["O", "2i", 0.1804, 0.7301, 0.7198], ["O", "2i", 0.2008, 0.1656, 0.6285], ["O", "2i", 0.2904, 0.5611, 0.4176], ["O", "2i", 0.293, 0.9278, 0.361], ["O", "2i", 0.306, 0.1445, 0.2905], ["N", "2i", 0.2475, 0.6788, 0.5458], ["Cl", "2i", 0.3957, 0.7195, 0.0407]], "relaxed_in": "r²SCAN+rVV10", "starting_structure": "a measured one from the Crystallography Open Database"}, "ground_state": {"method": "r²SCAN+rVV10", "program": "dft", "energy_above_hull_meV_per_atom": 272, "magnetic_order": "none"}, "notes_on_the_results": {"notes": ["Without the coupling, neither edge is a threefold level that lies clear of the other bands, so no split-off energy is given."]}, "run_times": {"this_property": ["r²SCAN single point, 2 runs (76 atoms): 18 s (12 k-points) and 27 s (60 k-points) on 16 vCPUs.", "r²SCAN single point with band energies, 2 runs (76 atoms, 12 k-points): 18 s (bands at 29 k-points) and 24 s (bands at 83 k-points) on 16 vCPUs (AMD EPYC).", "r²SCAN+SOC single point with band energies (76 atoms, 12 k-points, with a search for the band edges over many further k-points): 61 s on 16 vCPUs (Intel Xeon).", "Together these used 39 vCPU-minutes."]}}